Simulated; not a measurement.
{"formula": "C5H14Cl2N2O3Pt", "space_group": "P-1", "property": "electric field gradients and quadrupole couplings", "method": {"name": "r²SCAN+rVV10", "program": "dft", "known_error": "In our tests on 74 crystals, 83 quadrupole couplings of various elements lay typically 10% from the measured ones, and within 25% four times in five, though small ones can be far off."}, "notes": ["The gradients are for atoms at rest. Vzz is the tensor's principal value of largest size. A coupling is the size of eQVzz/h, for the isotope's tabulated quadrupole moment Q (Stone, IAEA, INDC(NDS)-0833, 2021). A site's number counts its element's sites in the structure's order.", "Spin–orbit coupling is left out, which can move the gradients at and beside Pt. In our tests it moved some heavy elements' by next to nothing, and Bi's in Bi₂Se₃ by over half.", "Our tests had no ²H, and no ¹⁴N in a molecule. Where water or a CH₃, NH₃ or NH₄ group turns, a measured coupling is an average, and can be far smaller.", "The remaining notes are on the crystal's structure and ground state.", "In a crystal of molecules, the gap in r²SCAN+rVV10 was typically 35 to 45% narrower than by G₀W₀ in our tests.", "With spin–orbit coupling a gap in r²SCAN+rVV10 is usually too narrow, so it needn't be nearer the real one than the gap without."], "caution": "Some of these results are doubtful; see the notes after them.", "structure": {"cell": {"a": 7.349, "b": 8.483, "c": 9.207, "alpha": 102.97, "beta": 101.68, "gamma": 99.53}, "sites": [["N", "2i", 0.156, 0.1573, 0.204], ["N", "2i", 0.1678, 0.8424, 0.961], ["H", "2i", 0.0788, 0.3464, 0.4542], ["H", "2i", 0.1144, 0.1082, 0.2884], ["H", "2i", 0.1273, 0.5396, 0.4079], ["H", "2i", 0.1434, 0.4631, 0.7671], ["H", "2i", 0.1621, 0.5345, 0.1271], ["H", "2i", 0.1994, 0.3473, 0.0158], ["H", "2i", 0.276, 0.6212, 0.7091], ["H", "2i", 0.3104, 0.4318, 0.4409], ["H", "2i", 0.3475, 0.6065, 0.8992], ["H", "2i", 0.3682, 0.463, 0.1914], ["H", "2i", 0.3772, 0.9852, 0.1108], ["H", "2i", 0.4078, 0.1834, 0.3425], ["H", "2i", 0.3875, 0.8008, 0.4567], ["H", "2i", 0.4123, 0.166, 0.5722], ["Pt", "1a", 0, 0, 0], ["Pt", "1b", 0, 0, 0.5], ["C", "2i", 0.1086, 0.3273, 0.2219], ["C", "2i", 0.1029, 0.707, 0.8524], ["C", "2i", 0.1584, 0.4166, 0.3923], ["C", "2i", 0.2174, 0.4236, 0.1325], ["C", "2i", 0.2238, 0.5915, 0.8054], ["O", "2i", 0.3543, 0.1672, 0.227], ["O", "2i", 0.3561, 0.877, 0.034], ["O", "2i", 0.4876, 0.2258, 0.5171], ["Cl", "2i", 0.1133, 0.8248, 0.3275], ["Cl", "2i", 0.2638, 1.0185, 0.6933]], "relaxed_in": "r²SCAN+rVV10", "starting_structure": "a measured one from the Crystallography Open Database"}, "values": {"sites": {"N1": {"Vzz_1e21_V_per_m2": 8.91, "asymmetry": 0.66, "isotope": "14N", "quadrupole_coupling_size_MHz": 4.4, "highest_NQR_line_MHz": 4.03}, "N2": {"Vzz_1e21_V_per_m2": 7.6, "asymmetry": 0.45, "isotope": "14N", "quadrupole_coupling_size_MHz": 3.75, "highest_NQR_line_MHz": 3.24}, "H1": {"Vzz_1e21_V_per_m2": 2.71, "asymmetry": 0.04, "isotope": "2H", "quadrupole_coupling_size_MHz": 0.187, "highest_NQR_line_MHz": 0.142}, "H2": {"Vzz_1e21_V_per_m2": 2.83, "asymmetry": 0.11, "isotope": "2H", "quadrupole_coupling_size_MHz": 0.196, "highest_NQR_line_MHz": 0.152}, "H3": {"Vzz_1e21_V_per_m2": 2.76, "asymmetry": 0.04, "isotope": "2H", "quadrupole_coupling_size_MHz": 0.191, "highest_NQR_line_MHz": 0.145}, "H4": {"Vzz_1e21_V_per_m2": 2.69, "asymmetry": 0.04, "isotope": "2H", "quadrupole_coupling_size_MHz": 0.186, "highest_NQR_line_MHz": 0.141}, "H5": {"Vzz_1e21_V_per_m2": 2.77, "asymmetry": 0.04, "isotope": "2H", "quadrupole_coupling_size_MHz": 0.191, "highest_NQR_line_MHz": 0.146}, "H6": {"Vzz_1e21_V_per_m2": 2.71, "asymmetry": 0.04, "isotope": "2H", "quadrupole_coupling_size_MHz": 0.188, "highest_NQR_line_MHz": 0.143}, "H7": {"Vzz_1e21_V_per_m2": 2.75, "asymmetry": 0.03, "isotope": "2H", "quadrupole_coupling_size_MHz": 0.19, "highest_NQR_line_MHz": 0.144}, "H8": {"Vzz_1e21_V_per_m2": 2.76, "asymmetry": 0.05, "isotope": "2H", "quadrupole_coupling_size_MHz": 0.191, "highest_NQR_line_MHz": 0.145}, "H9": {"Vzz_1e21_V_per_m2": 2.81, "asymmetry": 0.04, "isotope": "2H", "quadrupole_coupling_size_MHz": 0.194, "highest_NQR_line_MHz": 0.148}, "H10": {"Vzz_1e21_V_per_m2": 2.81, "asymmetry": 0.05, "isotope": "2H", "quadrupole_coupling_size_MHz": 0.194, "highest_NQR_line_MHz": 0.148}, "H11": {"Vzz_1e21_V_per_m2": 2.94, "asymmetry": 0.26, "isotope": "2H", "quadrupole_coupling_size_MHz": 0.203, "highest_NQR_line_MHz": 0.165}, "H12": {"Vzz_1e21_V_per_m2": 1.9, "asymmetry": 0.37, "isotope": "2H", "quadrupole_coupling_size_MHz": 0.131, "highest_NQR_line_MHz": 0.11}, "H13": {"Vzz_1e21_V_per_m2": 3.68, "asymmetry": 0.12, "isotope": "2H", "quadrupole_coupling_size_MHz": 0.254, "highest_NQR_line_MHz": 0.198}, "H14": {"Vzz_1e21_V_per_m2": 3.63, "asymmetry": 0.12, "isotope": "2H", "quadrupole_coupling_size_MHz": 0.251, "highest_NQR_line_MHz": 0.196}, "Pt1": {"Vzz_1e21_V_per_m2": null}, "Pt2": {"Vzz_1e21_V_per_m2": null}, "C1": {"Vzz_1e21_V_per_m2": 3.06, "asymmetry": 0.33}, "C2": {"Vzz_1e21_V_per_m2": 2.24, "asymmetry": 0.69}, "C3": {"Vzz_1e21_V_per_m2": 1.17, "asymmetry": 0.2}, "C4": {"Vzz_1e21_V_per_m2": 1.35, "asymmetry": 0.16}, "C5": {"Vzz_1e21_V_per_m2": 1.3, "asymmetry": 0.63}, "O1": {"Vzz_1e21_V_per_m2": 24.0, "asymmetry": 0.63, "isotope": "17O", "quadrupole_coupling_size_MHz": 14.8, "highest_NQR_line_MHz": 4.17}, "O2": {"Vzz_1e21_V_per_m2": 22.3, "asymmetry": 0.66, "isotope": "17O", "quadrupole_coupling_size_MHz": 13.8, "highest_NQR_line_MHz": 3.87}, "O3": {"Vzz_1e21_V_per_m2": -13.6, "asymmetry": 0.75, "isotope": "17O", "quadrupole_coupling_size_MHz": 8.42, "highest_NQR_line_MHz": 2.32}, "Cl1": {"Vzz_1e21_V_per_m2": 20.0, "asymmetry": 0.06, "Vzz_axis": "towards a neighbouring Pt", "isotope": "35Cl", "quadrupole_coupling_size_MHz": 39.5, "highest_NQR_line_MHz": 19.8}, "Cl2": {"Vzz_1e21_V_per_m2": 20.4, "asymmetry": 0.29, "Vzz_axis": "towards a neighbouring Pt", "isotope": "35Cl", "quadrupole_coupling_size_MHz": 40.3, "highest_NQR_line_MHz": 20.4}}}, "ground_state": {"method": "r²SCAN+rVV10", "program": "dft", "energy_above_hull_meV_per_atom": 286, "magnetic_order": "none"}, "notes_on_the_results": {"notes": ["In 10²¹ V/m², Vzz comes out as −18.6 (asymmetry 0.86) at Pt1 and −5.98 (asymmetry 0.44) at Pt2. That isn't given as a value, since it's what is left of large parts that cancel, on which our codes have disagreed.", "By Löwdin's projections, Cl1's p orbital along the axis of Vzz holds 1.61 electrons, and the two across it 1.93 each on average; Cl2's p orbital along the axis of Vzz holds 1.61 electrons, and the two across it 1.94 each on average. These counts move charge from anions to cations, so they compare only between sites with like neighbours, and to about 0.03 electron. In our tests such counts followed large changes of a gradient, but not always those of about 10%.", "Where the asymmetry is near 1, Vzz's sign and axis say little."]}, "run_times": {"this_property": ["r²SCAN+rVV10 single point with electric field gradients (54 atoms, 80 k-points): 36 s on 16 vCPUs (Intel Xeon).", "r²SCAN+rVV10 single point (54 atoms, 80 k-points): 32 s on 16 vCPUs (AMD EPYC).", "Together these used 18 vCPU-minutes."]}}